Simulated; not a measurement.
{"formula": "KEuSiS4", "space_group": "P2_1", "property": "relaxed structure and ground state", "method": {"name": "PBE", "program": "VASP 6.6.1", "in_general": "The crystal is relaxed with density functional theory in VASP, a plane-wave PAW code, using PBE, a GGA functional, with spin. DFT starts from a learned potential's guess (PET-MAD or PET-OMat) where that lies near the starting structure, and from the starting structure too where the guess goes far. A few collinear magnetic orders are tried wherever a moment survives, and the relaxation keeps the starting symmetry unless such an order lowers it. All this is at 0 K, for perfectly ordered crystals, without zero-point energy, spin–orbit coupling, a Hubbard U or long-range dispersion forces. VASP gives the energies, forces and stresses, and our own optimiser moves the atoms and the cell, with the stress corrected for the finite cutoff.", "caveats": ["The ground state's runs didn't search the filling of the open d or f shell, so a state of lower energy, perhaps with a gap, may have been missed."]}, "caution": "Some of these results are doubtful; see the notes after them.", "structure": {"cell": {"a": 6.62, "b": 6.72, "c": 8.751, "beta": 107.12}, "sites": [["K", "2a", 0.228, 0, 0.4333], ["Eu", "2a", 0.2692, 0.0294, 0.9465], ["Si", "2a", 0.2788, 0.4826, 0.1788], ["S", "2a", 0.0854, 0.4301, 0.9397], ["S", "2a", 0.085, 0.4808, 0.3325], ["S", "2a", 0.4851, 0.7548, 0.7729], ["S", "2a", 0.4645, 0.748, 0.2049]], "relaxed_in": "PBE", "starting_structure": "a measured one from the Crystallography Open Database", "before_relaxation": {"space_group": "P2_1", "cell": {"a": 6.426, "b": 6.582, "c": 8.566, "beta": 107.83}, "sites": [["K", "2a", 0.2251, 0, 0.434], ["Eu", "2a", 0.2701, 0.02, 0.9493], ["Si", "2a", 0.2835, 0.4871, 0.18], ["S", "2a", 0.0858, 0.441, 0.9343], ["S", "2a", 0.0884, 0.4863, 0.3355], ["S", "2a", 0.4795, 0.751, 0.7733], ["S", "2a", 0.4811, 0.7504, 0.2095]]}}, "values": {"volume_Å3_per_atom": 26.58, "density_g_per_cm3": 3.1, "formation_energy_eV_per_atom": -1.297, "band_gap_eV": 0.0, "magnetic_order": "ferromagnetic", "net_spin_moment_μB_per_formula_unit": 6.0, "largest_atomic_spin_moment_μB": 6.37}, "measured": ["Measured at 170 K: a = 6.426 Å, b = 6.582 Å, c = 8.566 Å and β = 107.83° (Evenson and Dorhout, Inorganic Chemistry, 2001; COD 4319634). The relaxed volume is 7.9% larger. In the measured cell, the relaxed fractional coordinates put every atom within 0.11 Å of its measured place."], "notes_on_the_results": {"notes": ["Relaxed KEuSiS₄: space group P2_1, 14 atoms in the primitive cell, 26.58 Å³ per atom, 3.10 g/cm³", "Neighbours: K has 8 S at 3.32 to 3.65 Å. Eu has 7 S at 2.86 to 3.01 Å. Si has 4 S (1 at 2.11 and 3 at 2.14 Å) [SiS₄ tetrahedron, angles 102 to 115°]. S1 has 1 Si at 2.14 Å, 2 Eu at 2.89 and 2.95 Å and 1 K at 3.35 Å. S2 has 1 Si at 2.11 Å, 1 Eu at 2.86 Å and 3 K (1 at 3.32, 1 at 3.41 and 1 at 3.65 Å). S3 and S4 have 1 Si at 2.14 Å, 2 Eu at 2.90 to 3.01 Å and 2 K at 3.34 to 3.63 Å. The shortest Eu–Si distance is 3.48 Å and K–Si 3.96 Å.", "Formation energy: −1.297 eV per atom, from bcc K (space group Im-3m), bcc Eu (space group Im-3m, antiferromagnetic in PBE), Si (space group Fd-3m) and orthorhombic S₈ (space group Fddd).", "A moment of about 6 μB marks Eu as trivalent, or nearly so. The real trivalent ion has no moment in its ground state, since its orbital moment, which is left out here, cancels its spin. PBE also puts its one empty majority-spin 4f level at or just above the Fermi level, which closes any real gap or makes it far too narrow.", "Magnetism: undecided, since the lowest states are too close to rank with confidence. One has opposed spins and no net moment, and the results here are for another, which is ferromagnetic, with a net moment of 6.00 μB per formula unit (μ₀M = 0.376 T). The moments within atomic spheres, whose radii are about 0.4 of each atom's shortest bond and so grow with it, are Eu 6.37, S1 −0.08, S2 −0.06, S3 −0.07, S4 −0.08 μB.", "This is the lowest state found from 11 collinear starts. On the structure relaxed from parallel spins, rougher runs with fewer k-points give the states these energies in meV per Eu, by the share of Eu–Eu pairs that are opposed: parallel, 0; none at 4.45 Å, none at 5.18 Å and all at 8.29 Å, +1.2; 1/4 at 4.45 Å, 1/4 at 5.18 Å and 1/4 at 8.29 Å, +13.1; half at 4.45 Å, half at 5.18 Å and half at 8.29 Å, +16.2; all at 4.45 Å, none at 5.18 Å and all at 8.29 Å, +21. With the full k-points, and relaxed only where that promised a gain, the best other state lies 1.2 meV per Eu higher. The list leaves out further states, from +17.4 up.", "Band gap (PBE): none, as the valence and conduction bands overlap, by at least 0.10 eV. The density of states at the Fermi level, averaged over about 0.1 eV, is 0.71 per eV per atom. Its spin polarisation is 100%, in favour of the majority spin. It is a half-metal: the minority spin has a gap of 3.51 eV, with the Fermi level 0.21 eV above the gap's lower edge. But PBE puts europium's filled 4f states too high, which often closes a gap, and makes what is said of the two spins unreliable. The electrons here nearly fill whole bands, so the real crystal may well be a semiconductor."], "on_the_method": {"caveats": ["A moment of about 6 μB marks Eu as trivalent, or nearly so. The real trivalent ion has no moment in its ground state, since its orbital moment, which is left out here, cancels its spin. PBE also puts its one empty majority-spin 4f level at or just above the Fermi level, which closes any real gap or makes it far too narrow.", "The density of states at the Fermi level, averaged over about 0.1 eV, is 0.71 per eV per atom. Its spin polarisation is 100%, in favour of the majority spin. It is a half-metal: the minority spin has a gap of 3.51 eV, with the Fermi level 0.21 eV above the gap's lower edge. But PBE puts europium's filled 4f states too high, which often closes a gap, and makes what is said of the two spins unreliable."]}}, "run_times": {"this_calculation": ["VASP, PBE single point, 9 runs (14 atoms, spin-polarised): from 55 s (18 k-points, light settings) to 6.6 min (120 k-points) on 16 vCPUs, summing to 27 min.", "VASP, PBE single point, 10 runs (spin-polarised): from 3.5 min (28 atoms, 36 k-points, light settings) to 43 min (56 atoms, 24 k-points, light settings) on 32 vCPUs, summing to 92 min.", "The learned potential PET-OMat, finite-difference Hessian to precondition DFT's relaxation (14 atoms): 11 s on 4 vCPUs (Intel Xeon).", "VASP, PBE relaxation (14 atoms, 60 k-points, spin-polarised, 5 steps): 12 min on 16 vCPUs (Intel Xeon).", "VASP, PBE single point with band energies (14 atoms, 120 k-points, bands at 158 k-points, spin-polarised): 11 min on 16 vCPUs (AMD EPYC).", "Together these used 62 vCPU-hours."]}}